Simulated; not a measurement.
{"material": "amorphous SiO₂/largely crystalline HfO₂ with an oxide layer of 75% Ti and 25% Tb", "family": "dipole layers between amorphous silica and largely crystalline hafnia", "design": {"dopant": "Tb", "codopant": "Ti", "share": 75}, "added_cations_1e14_per_cm2": {"Tb": 1.81, "Ti": 5.44}, "method": "Learned potentials made this structure. NEP89 quenched the two films, and PET-MAD relaxed them, and then, with every mass set to 25 u, melted the middle of the stack at 5000 K, held it at 3200 K for 4.5 ps, cooled it to 1400 K in 9 ps and then to 100 K, and relaxed it. r²SCAN in our DFT code at 500 eV (PAW, Γ point, dipole correction) then relaxed it for up to 12 steps, towards 0.12 eV/Å. Atoms tagged 0 stayed where the potentials put them, and those tagged 2 moved as one body. The undoped stacks' and crystalline oxides' values were calculated beforehand in our DFT code, with the same PAW files. A threshold shift is the vacuum step of a blank, which is the same stack with a layer of HfO₂, less this stack's. The learned potential is poor for open 4f shells, so it melted Y in place of Tb, and only the DFT relaxation tells the two apart. There Tb is trivalent, with its 4f electrons held in the core, so their levels are left out of the gap.", "check_against_measurements": "This method missed its check: for six elements, differences between mean shifts were 0.32 V off, where 0.25 was allowed and predicting no change gives 0.44. That supports a large change's direction, and not its size. The other quantities are unchecked. No measured shift was compared for Tb. Measured with Ti alone, in other stacks: about +0.25 V for 1 nm of its oxide (Maeng et al., Applied Physics Letters 96, 082905, 2010).", "limits": "There is no silicon channel, gate metal or fixed charge, and the layer was put at the interface by hand. The potentials have no explicit long-range electrostatics. PET-MAD's energies favour large dipoles more than r²SCAN's do, so it probably exaggerates differences between layers. The slab's free faces can set its gap. The melt's height is fixed by an assumed volume for each oxide, which the added thickness mostly repeats.", "note": "This is one small glass. Its step scatters from glass to glass by 0.6 to 1.2 V, depending on the layer, so only the mean of many is a prediction. A state's shares are as our DFT code divides it among the atoms, and another division would give other shares.", "caution": "Some of these results are doubtful; see the notes after them.", "zero_of_the_shifts": "The blank only adds HfO₂ to HfO₂, which should shift nothing, yet its vacuum step lies 0.26 ± 0.05 V from that of the stack with no layer, for an unknown cause. So the zero of these shifts is unsure by about that much, and those from the blank were mostly more negative than the measured ones. This layer's mean shift is negative from the blank and positive from the stack with no layer, so the calculation doesn't show which way it moves a threshold.", "threshold_shift_of_all_cells_V": {"mean": -0.127, "standard_error": 0.06, "cells": 128, "mean_from_the_stack_with_no_layer": 0.138}, "r2SCAN": {"vacuum_step_hafnia_less_silica_eV": -1.549, "slab_gap_eV": 3.38, "highest_filled_state_shares": {"O": 0.95, "Si": 0.0, "Hf": 0.05, "Ti": 0.0, "Tb": 0.0}, "lowest_empty_state_shares": {"O": 0.19, "Si": 0.0, "Hf": 0.03, "Ti": 0.78, "Tb": 0.0}, "threshold_shift_V": -0.292, "largest_force_left_eV_per_angstrom": 0.086, "dopants": {"Tb": {"effective_coordination_number": 4.61, "oxygen_bond_angstrom": 2.277, "share_of_its_oxygens_on_Si": 0.44, "share_of_its_oxygens_on_Hf": 0.44}, "Ti": {"effective_coordination_number": 4.41, "oxygen_bond_angstrom": 1.879, "share_of_its_oxygens_on_Si": 0.09, "share_of_its_oxygens_on_Hf": 0.73}}, "Si_O_Si_bridges": 45, "oxygens_on_one_Si": 6, "O_O_bonds": 0}, "structure_from_the_learned_potentials": {"cell_angstrom": [10.5, 10.5, 29.0], "elements": "O Si O Si O O Si Si O Si O Si O O O O Si O O O O Si Si O O O Si O O O O O Si O O O O Si O O O O Si O O Si Si Si O O O Si O O Si O O O O O O Si Si O O O O O Si Si Si Si O Hf O O Hf O O O Hf Hf O O O Hf O Hf O Hf O O Hf O O O O Hf O O O O O Hf Hf O O Hf Hf O O Hf Hf O Hf O O Hf O O O O O O O O Hf O Hf O Hf O O O O O O Hf O O O Hf Hf Hf O O Ti Ti O Ti O O O Ti Ti Tb O O Tb O O Ti O O O O O", "tags": "00111000011111000101011110011001010101110110101111110011011000000000001111222222211212111121222212111111212122222222212111122221112212121111211111111111111111111111111", "positions_angstrom": [[10.264, 2.8, 5.362], [2.263, 7.018, 6.907], [1.226, 6.966, 15.449], [8.005, 0.321, 12.019], [5.334, 9.385, 10.722], [3.798, 2.827, 8.152], [10.419, 5.594, 7.402], [8.931, 3.667, 5.871], [3.517, 6.931, 5.904], [6.054, 6.392, 13.42], [5.102, 1.441, 10.023], [3.981, 2.568, 9.723], [9.567, 4.425, 11.749], [4.236, 9.361, 13.142], [2.628, 7.058, 8.487], [5.298, 7.05, 7.728], [6.586, 6.3, 8.32], [9.111, 9.846, 12.68], [7.691, 7.498, 8.385], [8.983, 6.529, 10.488], [1.378, 5.684, 6.724], [1.655, 1.446, 11.354], [5.631, 9.239, 12.328], [9.309, 2.512, 9.91], [0.742, 0.228, 10.848], [4.754, 1.205, 6.21], [3.985, 2.627, 6.547], [7.492, 0.233, 10.407], [0.561, 2.42, 12.036], [5.816, 10.239, 8.181], [1.142, 0.468, 5.993], [6.336, 7.821, 12.674], [9.658, 3.0, 8.433], [1.821, 9.768, 14.207], [2.437, 2.69, 5.999], [3.657, 6.493, 10.722], [10.167, 6.987, 8.179], [10.173, 5.911, 11.428], [4.392, 3.937, 10.455], [6.582, 10.479, 12.785], [7.506, 3.908, 5.085], [1.698, 8.386, 10.496], [5.974, 0.076, 9.79], [3.308, 9.922, 7.303], [9.39, 3.364, 14.44], [5.055, 7.336, 6.14], [0.658, 9.469, 9.87], [9.074, 7.524, 9.239], [6.133, 5.791, 9.8], [8.425, 1.921, 12.218], [9.628, 8.939, 9.77], [4.884, 5.433, 10.788], [1.452, 8.335, 6.399], [1.031, 9.946, 8.399], [2.248, 6.915, 10.063], [2.49, 2.154, 10.187], [5.306, 8.948, 5.917], [7.418, 5.559, 13.856], [10.39, 6.819, 12.724], [5.923, 6.235, 5.275], [10.247, 4.506, 8.585], [1.723, 9.815, 6.978], [6.281, 4.722, 5.846], [6.855, 5.044, 7.336], [4.933, 3.802, 5.918], [8.547, 2.899, 7.254], [9.44, 5.187, 6.181], [0.447, 2.175, 7.848], [0.943, 2.064, 6.278], [4.836, 10.209, 6.875], [3.145, 10.451, 13.565], [9.568, 2.836, 11.497], [0.913, 1.694, 15.864], [2.156, 0.166, 16.186], [0.603, 6.382, 23.852], [0.598, 8.824, 23.913], [9.352, 2.436, 23.49], [2.348, 6.431, 21.893], [4.098, 6.381, 23.85], [2.349, 1.184, 21.909], [2.348, 7.677, 23.482], [2.401, 1.598, 19.777], [9.215, 5.425, 18.139], [9.349, 9.156, 22.1], [4.085, 0.102, 20.231], [5.851, 2.436, 23.491], [5.873, 2.899, 18.264], [4.192, 4.111, 18.403], [5.374, 6.666, 14.855], [2.332, 6.833, 19.789], [5.846, 6.435, 21.892], [2.298, 3.322, 18.421], [0.602, 5.019, 22.375], [2.349, 3.902, 22.094], [7.6, 8.824, 23.915], [0.6, 3.581, 23.909], [7.575, 0.032, 20.331], [9.349, 7.68, 23.483], [5.951, 5.456, 18.176], [4.068, 5.35, 20.169], [7.618, 5.275, 20.19], [0.546, 2.545, 20.002], [5.883, 3.138, 14.304], [9.286, 6.684, 19.808], [4.1, 10.271, 22.391], [0.646, 0.065, 20.108], [9.352, 6.432, 21.896], [0.417, 3.99, 18.536], [7.601, 10.272, 22.393], [5.851, 3.907, 22.096], [7.601, 1.139, 23.868], [2.35, 2.434, 23.491], [0.6, 10.271, 22.392], [9.353, 3.902, 22.092], [7.603, 5.018, 22.372], [0.603, 1.137, 23.868], [4.098, 8.822, 23.911], [9.314, 1.427, 19.792], [4.101, 1.136, 23.866], [3.106, 6.169, 17.862], [0.643, 5.301, 20.105], [8.992, 7.197, 15.622], [9.288, 2.828, 18.215], [5.851, 9.16, 22.104], [7.603, 3.581, 23.906], [5.85, 1.188, 21.909], [5.849, 7.678, 23.482], [2.369, 3.457, 14.251], [5.844, 1.496, 19.804], [7.501, 4.394, 16.329], [4.099, 5.018, 22.374], [2.349, 9.157, 22.1], [2.858, 0.592, 18.032], [9.35, 1.183, 21.91], [7.516, 7.889, 20.22], [7.598, 6.384, 23.846], [0.812, 9.308, 16.68], [0.235, 9.153, 18.647], [4.126, 2.653, 19.977], [0.711, 6.944, 17.898], [4.099, 3.579, 23.907], [7.579, 3.98, 18.492], [4.276, 9.386, 18.522], [5.846, 6.715, 19.793], [6.108, 8.094, 18.094], [1.092, 5.874, 10.561], [2.305, 7.554, 16.859], [7.546, 9.303, 18.897], [3.658, 0.947, 14.82], [4.084, 2.909, 14.818], [2.3, 8.578, 18.687], [8.964, 8.102, 18.327], [0.498, 4.456, 16.42], [7.582, 3.883, 14.597], [10.294, 6.257, 16.442], [10.298, 8.48, 13.961], [6.007, 0.041, 18.38], [0.433, 7.839, 20.233], [6.838, 6.587, 16.372], [9.105, 10.49, 18.387], [2.802, 0.961, 12.374], [0.668, 3.228, 14.998], [5.325, 5.434, 12.341], [3.545, 8.942, 16.56], [4.225, 7.897, 19.96], [4.076, 3.551, 16.406], [7.602, 2.56, 20.048]]}, "structure_after_r2SCAN": {"cell_angstrom": [10.5, 10.5, 29.0], "elements": "O Si O Si O O Si Si O Si O Si O O O O Si O O O O Si Si O O O Si O O O O O Si O O O O Si O O O O Si O O Si Si Si O O O Si O O Si O O O O O O Si Si O O O O O Si Si Si Si O Hf O O Hf O O O Hf Hf O O O Hf O Hf O Hf O O Hf O O O O Hf O O O O O Hf Hf O O Hf Hf O O Hf Hf O Hf O O Hf O O O O O O O O Hf O Hf O Hf O O O O O O Hf O O O Hf Hf Hf O O Ti Ti O Ti O O O Ti Ti Tb O O Tb O O Ti O O O O O", "tags": "00111000011111000101011110011001010101110110101111110011011000000000001111222222211212111121222212111111212122222222212111122221112212121111211111111111111111111111111", "positions_angstrom": [[10.264, 2.8, 5.362], [2.263, 7.018, 6.907], [1.041, 7.034, 15.375], [7.918, 0.36, 11.981], [5.226, 9.436, 10.72], [3.798, 2.827, 8.152], [10.419, 5.594, 7.402], [8.931, 3.667, 5.871], [3.517, 6.931, 5.904], [5.945, 6.458, 13.383], [5.029, 1.459, 10.029], [3.925, 2.598, 9.723], [9.536, 4.436, 11.733], [4.168, 9.435, 13.177], [2.628, 7.058, 8.487], [5.298, 7.05, 7.728], [6.586, 6.3, 8.32], [9.021, 9.883, 12.62], [7.691, 7.498, 8.385], [8.974, 6.535, 10.473], [1.378, 5.684, 6.724], [1.608, 1.484, 11.333], [5.537, 9.303, 12.318], [9.294, 2.507, 9.904], [0.731, 0.238, 10.839], [4.754, 1.205, 6.21], [3.985, 2.627, 6.547], [7.414, 0.254, 10.384], [0.489, 2.407, 12.052], [5.816, 10.239, 8.181], [1.142, 0.468, 5.993], [6.238, 7.878, 12.636], [9.658, 3.0, 8.433], [1.701, 9.858, 14.138], [2.437, 2.69, 5.999], [3.638, 6.533, 10.715], [10.167, 6.987, 8.179], [10.154, 5.917, 11.417], [4.339, 3.967, 10.445], [6.502, 10.533, 12.766], [7.506, 3.908, 5.085], [1.654, 8.384, 10.491], [5.898, 0.101, 9.78], [3.308, 9.922, 7.303], [9.192, 3.433, 14.404], [5.055, 7.336, 6.14], [0.634, 9.48, 9.862], [9.072, 7.534, 9.228], [6.115, 5.794, 9.798], [8.348, 1.95, 12.188], [9.604, 8.958, 9.754], [4.847, 5.459, 10.765], [1.452, 8.335, 6.399], [1.031, 9.946, 8.399], [2.223, 6.921, 10.057], [2.416, 2.224, 10.17], [5.306, 8.948, 5.917], [7.312, 5.643, 13.83], [10.351, 6.821, 12.717], [5.923, 6.235, 5.275], [10.247, 4.506, 8.585], [1.723, 9.815, 6.978], [6.281, 4.722, 5.846], [6.855, 5.044, 7.336], [4.933, 3.802, 5.918], [8.547, 2.899, 7.254], [9.44, 5.187, 6.181], [0.447, 2.175, 7.848], [0.943, 2.064, 6.278], [4.836, 10.209, 6.875], [3.059, 10.525, 13.55], [9.512, 2.847, 11.488], [0.696, 1.802, 15.829], [1.937, 0.272, 16.106], [0.322, 6.494, 23.761], [0.316, 8.936, 23.823], [9.071, 2.548, 23.4], [2.067, 6.543, 21.802], [3.817, 6.493, 23.76], [2.068, 1.295, 21.818], [2.067, 7.789, 23.392], [2.126, 1.708, 19.696], [8.974, 5.527, 18.049], [9.068, 9.268, 22.01], [3.804, 0.218, 20.153], [5.57, 2.548, 23.4], [5.608, 3.006, 18.193], [3.925, 4.217, 18.338], [5.228, 6.743, 14.795], [2.052, 6.95, 19.714], [5.565, 6.547, 21.802], [2.031, 3.417, 18.344], [0.32, 5.13, 22.284], [2.068, 4.013, 22.003], [7.319, 8.936, 23.825], [0.319, 3.692, 23.819], [7.303, 0.145, 20.241], [9.068, 7.791, 23.393], [5.69, 5.563, 18.094], [3.805, 5.463, 20.089], [7.344, 5.388, 20.099], [0.269, 2.661, 19.936], [5.692, 3.239, 14.26], [9.009, 6.793, 19.715], [3.818, 10.382, 22.301], [0.367, 0.176, 19.992], [9.071, 6.543, 21.806], [0.154, 4.08, 18.463], [7.32, 10.384, 22.303], [5.57, 4.018, 22.005], [7.32, 1.25, 23.778], [2.069, 2.545, 23.401], [0.318, 10.382, 22.301], [9.072, 4.013, 22.001], [7.322, 5.13, 22.282], [0.322, 1.248, 23.777], [3.816, 8.934, 23.821], [9.046, 1.525, 19.696], [3.82, 1.248, 23.776], [2.838, 6.259, 17.807], [0.375, 5.416, 20.015], [8.82, 7.295, 15.524], [9.025, 2.922, 18.134], [5.57, 9.272, 22.013], [7.322, 3.692, 23.815], [5.569, 1.299, 21.818], [5.568, 7.79, 23.392], [2.178, 3.539, 14.185], [5.57, 1.609, 19.723], [7.291, 4.498, 16.276], [3.818, 5.129, 22.284], [2.067, 9.268, 22.01], [2.595, 0.701, 17.956], [9.069, 1.294, 21.82], [7.243, 8.007, 20.14], [7.317, 6.495, 23.756], [0.564, 9.422, 16.563], [-0.046, 9.256, 18.519], [3.853, 2.766, 19.905], [0.45, 7.068, 17.793], [3.818, 3.691, 23.817], [7.315, 4.076, 18.418], [4.002, 9.492, 18.461], [5.568, 6.821, 19.706], [5.834, 8.202, 18.026], [1.077, 5.872, 10.561], [2.075, 7.644, 16.791], [7.265, 9.405, 18.818], [3.501, 1.038, 14.814], [3.888, 3.019, 14.757], [2.026, 8.683, 18.604], [8.674, 8.189, 18.217], [0.294, 4.535, 16.352], [7.393, 3.964, 14.559], [10.087, 6.326, 16.347], [10.191, 8.536, 13.915], [5.725, 0.152, 18.312], [0.14, 7.954, 20.118], [6.679, 6.721, 16.333], [8.818, 10.587, 18.29], [2.783, 1.026, 12.335], [0.477, 3.313, 14.931], [5.253, 5.465, 12.324], [3.306, 9.032, 16.5], [3.95, 8.008, 19.887], [3.843, 3.674, 16.334], [7.337, 2.667, 19.969]]}, "notes_on_the_results": {"known_limit": "Where our DFT code holds a lanthanide's 4f shell in the core, it uses pslibrary's PAW files with an added f projector. That projector was set by agreement with VASP, so a repeat in VASP isn't wholly independent. "}, "run_times": ["melt and quench of 2 cells with the learned potential PET-MAD, 64 runs (167 atoms): 2,082 to 5,155 s each on 4 vCPUs (AMD EPYC, Intel Xeon).", "r²SCAN relaxation in our DFT code, 128 runs (167 atoms): 120 to 1,335 s each on 16 vCPUs (AMD EPYC, Intel Xeon).", "HSE06 single point in our DFT code, 4 runs (167 atoms): 457 to 1,070 s each on 16 vCPUs (AMD EPYC, Intel Xeon)."]}